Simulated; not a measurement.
{"formula": "LiGaSe2", "space_group": "Pna2_1", "property": "relaxed structure and ground state", "method": {"name": "PBE", "program": "dft", "in_general": "The crystal is relaxed with density functional theory in a plane-wave PAW code, using PBE, a GGA functional, with spin. DFT starts from a learned potential's guess (PET-MAD or PET-OMat) where that lies near the starting structure, and from the starting structure too where the guess goes far. A few collinear magnetic orders are tried wherever a moment survives, and the relaxation keeps the starting symmetry unless such an order lowers it. All this is at 0 K, for perfectly ordered crystals, without zero-point energy, spin–orbit coupling, a Hubbard U or long-range dispersion forces."}, "structure": {"cell": {"a": 6.958, "b": 8.333, "c": 6.657}, "sites": [["Li", "4a", 0.0887, 0.1219, 0], ["Ga", "4a", 0.0733, 0.6261, 0.0027], ["Se", "4a", 0.0672, 0.6197, 0.3709], ["Se", "4a", 0.0931, 0.1331, 0.3856]], "relaxed_in": "PBE", "starting_structure": "a measured one from the Crystallography Open Database", "before_relaxation": {"space_group": "Pna2_1", "cell": {"a": 6.832, "b": 8.237, "c": 6.535}, "sites": [["Li", "4a", 0.09, 0.122, 0], ["Ga", "4a", 0.073, 0.6259, 0.0049], ["Se", "4a", 0.0661, 0.6186, 0.3727], ["Se", "4a", 0.0936, 0.1348, 0.3884]]}}, "values": {"volume_Å3_per_atom": 24.13, "density_g_per_cm3": 4.04, "formation_energy_eV_per_atom": -0.916, "band_gap_eV": 2.07, "least_direct_gap_eV": 2.07, "magnetic_order": "none"}, "measured": ["Measured at an unlisted temperature: a = 6.832 Å, b = 8.237 Å and c = 6.535 Å (Isaenko et al., Crystal Research and Technology 38, 379, 2003; COD 1531591). The relaxed volume is 5.0% larger. In the measured cell, the relaxed fractional coordinates put every atom within 0.02 Å of its measured place."], "notes_on_the_results": {"notes": ["Relaxed LiGaSe₂: space group Pna2_1, 16 atoms in the primitive cell, 24.13 Å³ per atom, 4.04 g/cm³", "Neighbours: Li has 4 Se at 2.54 to 2.59 Å [LiSe₄ tetrahedron]. Ga has 4 Se (1 at 2.43, 1 at 2.44 and 2 at 2.45 Å) [GaSe₄ tetrahedron, angles 107 to 113°]. Se1 has 2 Ga at 2.43 and 2.45 Å and 2 Li at 2.54 and 2.56 Å. Se2 has 2 Ga at 2.44 and 2.45 Å and 2 Li at 2.57 and 2.59 Å. The shortest Li–Ga distance is 3.95 Å.", "Formation energy: −0.916 eV per atom, from bcc Li (space group Im-3m), α-Ga (space group Cmce) and trigonal Se (space group P3_121).", "Magnetism: no moments survive from a start with parallel spins.", "Band gap (PBE): 2.07 eV, direct, at Γ."]}, "run_times": {"this_calculation": ["PBE single point, 2 runs (16 atoms): 40 s (96 k-points) and 45 s (36 k-points, spin-polarised) on 4 vCPUs (AMD EPYC).", "PBE relaxation (16 atoms, 36 k-points, 5 steps): 39 s on 4 vCPUs (AMD EPYC).", "PBE single point with band energies (16 atoms, 36 k-points, bands at 66 k-points): 11 s on 16 vCPUs (AMD EPYC).", "PBE single point with band energies (16 atoms, 36 k-points, bands at 4 k-points): 19 s on 4 vCPUs (AMD EPYC).", "Together these used 12 vCPU-minutes."]}}